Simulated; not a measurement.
{"formula": "C14H12CuN8S2", "space_group": "C2/c", "property": "magnetic ground state among collinear orders", "method": {"name": "r²SCAN+rVV10", "program": "dft", "known_error": "On insulators without a U in our tests, it told rightly whether a magnet has a net moment or is an antiferromagnet in 124 of 135, missed measured ordered moments by 0.4 μB on average, and gave an order to 9 of 22 that really have none. Its competing phases and elements may have used any of our builds. Put on one zero, their energies agreed within 0.13 meV per atom in nine of ten, but about one magnetic run in fifty ended in another state."}, "notes": ["The moments are spins alone, and a site's is that within a sphere whose radius is about 0.4 of its atom's shortest bond.", "A label such as N3 counts that element's sites, in the structure's order.", "Without a U, the gap in r²SCAN+rVV10 of a compound with moments on an open d shell can be several times too narrow."], "caution": "Some of these results are doubtful; see the notes after them.", "structure": {"cell": {"a": 22.7, "b": 9.165, "c": 7.733, "beta": 102.2}, "sites": [["Cu", "4c", 0.25, 0.25, 0], ["C", "8f", 0.0233, 0.1373, 0.4757], ["C", "8f", 0.031, 0.1249, 0.9689], ["C", "8f", 0.0501, 0.285, 0.4581], ["C", "8f", 0.0541, 0.0117, 0.4442], ["C", "8f", 0.1423, 0.436, 0.8372], ["C", "8f", 0.1441, 0.2408, 0.691], ["C", "8f", 0.2142, 0.0603, 0.3616], ["N", "8f", 0.094, 0.4452, 0.7083], ["N", "8f", 0.0961, 0.3197, 0.6165], ["N", "8f", 0.1743, 0.3116, 0.8322], ["N", "8f", 0.2362, 0.0488, 0.9243], ["H", "8f", 0.0166, 0.3716, 0.4459], ["H", "8f", 0.0551, 0.2227, 0.9452], ["H", "8f", 0.0716, 0.2889, 0.3443], ["H", "8f", 0.0959, 0.0211, 0.3977], ["H", "8f", 0.1559, 0.4807, 0.4356], ["H", "8f", 0.1562, 0.137, 0.6434], ["S", "8f", 0.1841, 0.2104, 0.275]], "relaxed_in": "r²SCAN+rVV10", "starting_structure": "a measured one from the Crystallography Open Database"}, "values": {"magnetic_order": "antiferromagnetic", "kind_of_order_is_decided_in_this_method": false, "net_moment_μB_per_formula_unit": 0.0, "site_moments_μB": {"Cu": [0.7, -0.7], "N3": [0.05, -0.05], "N4": [0.04, -0.04]}, "list_of_orders": [{"order": "spins opposed in all of the Cu–Cu pairs at 6.00 Å and none at 11.19 Å", "energy_meV_per_magnetic_atom": -0.1}, {"order": "the ground state's order (spins opposed in all of the Cu–Cu pairs at 6.00 Å and all at 11.19 Å)", "energy_meV_per_magnetic_atom": -0.1}, {"order": "spins opposed in half of the Cu–Cu pairs at 6.00 Å and none at 11.19 Å", "energy_meV_per_magnetic_atom": -0.1}, {"order": "spins opposed in half of the Cu–Cu pairs at 6.00 Å and all at 11.19 Å", "energy_meV_per_magnetic_atom": -0.1}, {"order": "parallel spins", "energy_meV_per_magnetic_atom": 0}]}, "ground_state": {"method": "r²SCAN+rVV10", "program": "dft", "energy_above_hull_meV_per_atom": 243}, "notes_on_the_results": {"notes": ["By their coarse meshes of k-points, the list's energies can be several meV off.", "The lowest orders that were compared lie within 1 meV per magnetic atom of each other, so in this method the crystal would order only below about 10 K, if at all, unless other pairs of spins couple more strongly.", "The magnetic order is undecided, since the lowest states are too close to rank with confidence. One of them has a net moment of 1.0 μB per formula unit, and the values are for another. Spins are opposed in all of the Cu–Cu pairs at 6.00 Å and in none at 7.73 Å. The spins form alternating (110) layers, 4.2 Å apart.", "This is the lowest state found from eight collinear starts. The list's distances and energies, per Cu, are from rougher runs with fewer k-points, on the structure relaxed from parallel spins. With the full k-points, and relaxed only where that promised a gain, this state lies 0.1 meV per Cu below parallel spins. Relaxing this order promised next to no gain, so its structure is the one to which the parallel start relaxed. The list leaves out further states, from −0.1 up."]}}